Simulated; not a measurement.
{"formula": "BaCoO3", "space_group": "Cmcm", "property": "relaxed structure and formation energy", "method": {"name": "r²SCAN+U (U = 2.3 eV on Co)", "program": "dft", "known_error": "On oxides and halides with a U in our tests, it missed measured formation enthalpies by 0.03 eV per atom and volumes by 1% on average. Its competing phases and elements may have used any of our builds. Put on one zero, their energies agreed within 0.13 meV per atom in nine of ten, but about one magnetic run in fifty ended in another state."}, "notes": ["A learned potential took the relaxation's first steps, and DFT finished it. No distortion of lower symmetry was looked for, except any that an order of spins or orbitals brings, so the crystal may be unstable against one.", "The hull is built from a list of measured and predicted phases of these elements, in the same method. Most of those were relaxed by a learned potential and then loosely by DFT, which in a few left the potential's cell as it was.", "The energies of the metals with a U, and of O₂, F₂ and Cl₂, each have a shift that is fitted to measured formation enthalpies.", "A label such as O1 counts that element's sites, in the structure's order.", "The formation energy is relative to bcc Ba, Co's fitted energy and O₂'s fitted energy.", "In our tests on oxides, the gap in r²SCAN with a U missed measured ones by 0.5 eV on average, and was about as often too wide as too narrow.", "r²SCAN+U can choose the wrong magnetic order, or give one to a crystal that really has none."], "caution": "Some of these results are doubtful; see the notes after them.", "structure": {"cell": {"a": 5.894, "b": 9.782, "c": 5.246}, "sites": [["Ba", "4c", 0, 0.1805, 0.25], ["Co", "4c", 0, 0.5438, 0.25], ["O", "4c", 0, 0.7268, 0.25], ["O", "8e", 0.2927, 0, 0]], "relaxed_in": "r²SCAN+U (U = 2.3 eV on Co)", "before_relaxation": {"source": "a calculated one from the Alexandria database", "space_group": "P2_1/m", "cell": {"a": 5.836, "b": 5.26, "c": 5.848, "beta": 118.73}, "sites": [["Ba", "2e", 0.1777, 0.25, 0.3211], ["Co", "2e", 0.5451, 0.25, 0.9572], ["O", "2e", 0.7315, 0.25, 0.785], ["O", "4f", 0.2948, 0.5007, 0.7893]]}}, "values": {"formation_energy_eV_per_atom": -1.834, "energy_above_hull_meV_per_atom": 122, "band_gap_eV": 1.07, "gap_is_direct": false, "least_direct_gap_eV": 1.15, "density_g_per_cm3": 5.36, "volume_Å3_per_atom": 15.12, "magnetic_order": "antiferromagnetic", "kind_of_order_is_decided_in_this_method": true, "net_moment_μB_per_formula_unit": 0.0, "dimensions_of_bonding": 3, "is_polar": false, "nearest_neighbours_Å": {"Co–O": 1.79, "Ba–O": 2.78}, "neighbours": {"Ba": "8 O (2 at 2.78, 4 at 2.80 and 2 at 2.98 Å) [4 more O at 3.60 Å]", "Co": "5 O (1 at 1.79 and 4 at 1.84 Å) [CoO₅ square pyramid]", "O1": "1 Co at 1.79 Å and 4 Ba (2 at 2.78 and 2 at 2.98 Å)", "O2": "2 Co at 1.84 Å (97° apart) and 2 Ba at 2.80 Å"}, "shortest_distances_of_other_pairs_Å": {"Co–Co": 2.76, "Ba–Co": 3.24}, "lowest_mixture_of_other_formulas": [{"formula": "Ba8Co7O21", "space_group": "Cc", "share_of_atoms": 0.554, "formation_energy_eV_per_atom": -2.042, "structure_is_from": "the Materials Project"}, {"formula": "BaCo3O6", "space_group": "C2/m", "share_of_atoms": 0.308, "formation_energy_eV_per_atom": -1.607, "structure_is_by_analogy": true}, {"formula": "BaO2", "space_group": "I4/mmm", "share_of_atoms": 0.139, "formation_energy_eV_per_atom": -2.186, "structure_is_from": "the Materials Project"}], "energy_above_that_mixture_meV_per_atom": 94}, "measured": ["Measured on BaCoO3 (BaNiO3 type, P63/mmc): density 6.1 g/cm³.", "Measured on BaCoO3 (P-6m2): volume 13.11 Å³/atom (diffraction)."], "notes_on_the_results": {"notes": ["The crystal's relaxation began in space group P2_1/m with 10 atoms in the primitive cell, and ended within 0.03 Å of the higher symmetry of space group Cmcm.", "Through its 8 O, Ba shares faces with 2 Co, edges with 6 Ba, and corners with 4 Ba and 6 Co. Through its 5 O, Co shares faces with 2 Ba, edges with 2 Co, and corners with 6 Ba.", "The crystal lies 122 meV per atom above another structure of this formula, one from the Materials Project in space group P6_3/mmc. That structure has a formation energy of −1.956 eV per atom and 13.2 Å³ per atom, and is listed with 10 atoms in its primitive cell. On its own mesh of k-points, that structure's gap is 1.4 eV in r²SCAN+U (a full calculation may find another magnetic order, and a gap that differs by about 1 eV).", "Occupations of the d shells' natural orbitals, out of 1 for each spin, with U = 2.3 eV on Co: Co, majority 1.00, 0.99 × 2, 0.98, 0.62 and minority 1.00, 0.46, 0.36, 0.33, 0.31.", "The electrons with a U may settle in several states, and this is the lowest that a search found in this cell.", "The band gap is indirect, from a point near k = (0.05, 0.01, 0.21) to the zone-boundary point k = (0, 0, 0.5). The least direct gap lies at the zone-boundary point k = (0, 0, 0.5). Here k is in the reciprocal axes of the conventional cell."]}, "run_times": {"relaxation_and_ground_state": ["The learned potential PET-OMat, first guess at the structure, which DFT may not use (10 atoms): 7 s on 4 vCPUs (Intel Xeon).", "r²SCAN+U single point (10 atoms, 64 k-points, spin-polarised): 27 s on 4 vCPUs (Intel Xeon).", "r²SCAN+U search for the lowest filling of the orbitals, 2 runs (10 atoms, 20 k-points, spin-polarised, light settings): 15 to 25 s each on 4 vCPUs.", "r²SCAN+U single point, 10 runs (10 atoms): from 8 s (96 k-points, light settings) to 39 s (96 k-points, spin-polarised, light settings) on 4 vCPUs, summing to 2.6 min.", "r²SCAN+U single point, 8 runs (spin-polarised): from 5 s (20 atoms, 45 k-points, light settings) to 16 s (10 atoms, 256 k-points) on 16 vCPUs, summing to 70 s.", "r²SCAN+U relaxation, 4 runs (10 atoms, spin-polarised): from 9 s (120 k-points, 7 steps) to 22 s (64 k-points, 8 steps) on 16 vCPUs (AMD EPYC), summing to 52 s.", "r²SCAN+U single point with band energies, 2 runs (10 atoms, 240 k-points, spin-polarised): 24 s (bands at 13 k-points) and 30 s (bands at 132 k-points) on 16 vCPUs (AMD EPYC).", "Together these used 62 vCPU-minutes."]}}